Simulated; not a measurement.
{"formula": "Ca2Pd5Zn2Bi", "space_group": "P4/mbm", "property": "orbital make-up of the electronic states", "method": {"name": "r²SCAN, with Löwdin's projections of the states", "program": "our DFT code", "known_error": "In our tests on 61 crystals, our DFT code and VASP agreed within 0.05 eV on a centre and 1 point on a share nine times in ten, but another choice of orbitals often changes a share by 10 to 60% of itself, and typically moves a centre by 0.1 eV, or by 0.3 for an early metal's d and 0.7 for a metal's p."}, "notes": ["Our DFT code projects the states on free atoms' orbitals, made orthogonal by Löwdin's method, and our own script averages over energy, so counts and shares are approximate.", "A shell's centre is the mean energy of the middle 80% of its filled states, over all its element's atoms, and its marks are the means around their 10% and 90% points. Its count includes its share of the bonds, so a formally empty shell has one too.", "In our tests against measurement (in arXiv:1505.05245 and arXiv:2007.11150), r²SCAN put the d states of Zn and Cd 1.6 to 3.2 eV too high.", "Energies are from the Fermi level, and states are counted down to −12 eV, or −17 for Zn 3d, Bi 6s and Bi 6p. A shell may have gaps between its marks, so its centre is a mean and needn't be a level. Weight in a distant band can pull a mark far out, and the centre too.", "Densities of states are of both spins, and are converged to about 5%, except beside narrow peaks and in dips. Those at the Fermi level are averaged over about 0.1 eV, so beside a steep edge they take in its tail.", "The empty d shell of Ca is projected on for the shares, and not for the counts.", "The d shell of Ca is wide enough to take in part of the neighbours' states, so its weight at the Fermi level can be too high.", "These states are calculated without spin–orbit coupling, which would split Bi 6p."], "caution": "Some of these results are doubtful; see the notes after them.", "structure": {"cell": {"a": 9.87, "c": 3.786}, "sites": [["Ca", "4g", 0.1778, 0.6778, 0], ["Pd", "2c", 0, 0.5, 0.5], ["Pd", "8j", 0.0699, 0.2148, 0.5], ["Zn", "4g", 0.3826, 0.8826, 0], ["Bi", "2a", 0, 0, 0]], "relaxed_in": "r²SCAN", "starting_structure": "a calculated one from the Alexandria database"}, "values": {"filled_shells": {"Pd 4d": {"electrons_per_atom": 9.6, "centre_eV": -3.15, "lower_mark_eV": -4.6, "upper_mark_eV": -2.0}, "Zn 3d": {"electrons_per_atom": 10.0, "centre_eV": -7.69, "lower_mark_eV": -7.8, "upper_mark_eV": -7.2}, "Bi 6s": {"electrons_per_atom": 1.8, "centre_eV": -11.24, "lower_mark_eV": -12.2, "upper_mark_eV": -4.1}, "Bi 6p": {"electrons_per_atom": 3.7, "centre_eV": -3.36, "lower_mark_eV": -5.5, "upper_mark_eV": -0.8}}, "states_at_the_fermi_level_per_eV_per_atom": 0.21, "mean_states_per_eV_per_atom_in_ranges_from_the_fermi_level": {"−1.5 to 0 eV": 0.32, "−0.3 to 0 eV": 0.17, "0 to 0.3 eV": 0.34, "0 to 1.5 eV": 0.43}, "shares_at_the_fermi_level_percent": {"Pd 4d": 24, "Ca 3d": 12, "Bi 6p": 12, "Bi 6s": 3, "Zn 3d": 1, "the rest": 48}, "states_at_the_fermi_level_per_eV_per_atom_of_its_element": {"Ca 3d": 0.13, "Pd 4d": 0.1, "Zn 3d": 0.006, "Bi 6s": 0.072, "Bi 6p": 0.26}}, "ground_state": {"method": "r²SCAN", "program": "our DFT code", "energy_above_hull_meV_per_atom": 48, "magnetic_order": "none"}, "notes_on_the_results": {"notes": ["Within 1.5 eV of the Fermi level the density of states, per eV and atom and averaged over about 0.1 eV, is highest (0.53) at the upper end of that range. Within 1.5 eV of the Fermi level it is lowest (0.17) at −0.15 eV.", "The rest of the states lies in shells that aren't named, such as most elements' outer s, or in no orbital, as between the atoms. At the Fermi level it is so large that the named shells are a poor description. Most metals' empty p shells aren't projected on, so their neighbours' counts and shares take in part of that weight."]}, "run_times": {"this_property": ["Our DFT code, r²SCAN single point with density of states, 2 runs (20 atoms, 144 k-points, 833-point k-mesh for the density of states): 72 to 82 s each on 16 vCPUs (Intel Xeon).", "Of these, the runs added for the analysis of the shells (methods run: r²SCAN) used 22 vCPU-minutes.", "Of these, the runs added for the analysis of the Fermi level (methods run: r²SCAN) used 19 vCPU-minutes.", "A calculation may also rest on runs that weren't added for it."]}}